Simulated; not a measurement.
{"formula": "Ba4CaZn5", "space_group": "P4/mmm", "property": "relaxed structure and formation energy", "method": {"name": "r²SCAN", "program": "dft", "known_error": "On alloys and other crystals with few anions or none in our tests, it missed measured formation enthalpies by 0.05 eV per atom and volumes by 1.5% on average. Its competing phases and elements may have used any of our builds. Put on one zero, their energies agreed within 0.13 meV per atom in nine of ten, but about one magnetic run in fifty ended in another state."}, "notes": ["A learned potential took the relaxation's first steps, and DFT finished it. No distortion of lower symmetry was looked for, except any that an order of spins or orbitals brings, so the crystal may be unstable against one.", "The hull is built from a list of measured and predicted phases of these elements, in the same method. Most of those were relaxed by a learned potential and then loosely by DFT, which in a few left the potential's cell as it was.", "The states at the Fermi level are averaged over about 0.1 eV.", "A label such as Ba1 counts that element's sites, in the structure's order.", "The formation energy is relative to bcc Ba, fcc Ca and hcp Zn.", "Our list of phases has no other structure of this formula, so none was compared."], "structure": {"cell": {"a": 4.013, "c": 19.788}, "sites": [["Ba", "2g", 0, 0, 0.1871], ["Ba", "2g", 0, 0, 0.3958], ["Ca", "1a", 0, 0, 0], ["Zn", "1d", 0.5, 0.5, 0.5], ["Zn", "2h", 0.5, 0.5, 0.0717], ["Zn", "2h", 0.5, 0.5, 0.2916]], "relaxed_in": "r²SCAN", "before_relaxation": {"source": "a calculated one from the Alexandria database", "space_group": "P4/mmm", "cell": {"a": 4.035, "c": 20.043}, "sites": [["Ba", "2g", 0, 0, 0.1871], ["Ba", "2g", 0, 0, 0.3959], ["Ca", "1a", 0, 0, 0], ["Zn", "1d", 0.5, 0.5, 0.5], ["Zn", "2h", 0.5, 0.5, 0.0749], ["Zn", "2h", 0.5, 0.5, 0.2913]]}}, "values": {"formation_energy_eV_per_atom": -0.165, "energy_above_hull_meV_per_atom": 52, "cohesive_energy_eV_per_atom": 1.92, "band_gap_eV": 0.0, "states_at_fermi_level_per_eV_per_atom": 0.73, "unenhanced_sommerfeld_coefficient_mJ_per_K2_per_mol_of_atoms": 1.71, "density_g_per_cm3": 4.78, "volume_Å3_per_atom": 31.86, "magnetic_order": "none", "dimensions_of_bonding": 3, "is_polar": false, "nearest_neighbours_Å": {"Zn–Zn": 2.84, "Ca–Zn": 3.17, "Ba–Zn": 3.51}, "neighbours": {"Ba1": "8 Zn (4 at 3.51 and 4 at 3.64 Å), 1 Ca at 3.70 Å and 5 Ba (4 at 4.01 and 1 at 4.13 Å)", "Ba2": "8 Zn at 3.51 Å and 6 Ba (4 at 4.01, 1 at 4.12 and 1 at 4.13 Å)", "Ca": "8 Zn at 3.17 Å and 2 Ba at 3.70 Å", "Zn1": "8 Ba at 3.51 Å", "Zn2": "1 Zn at 2.84 Å, 4 Ca at 3.17 Å and 4 Ba at 3.64 Å", "Zn3": "8 Ba at 3.51 Å"}, "lowest_mixture_of_other_formulas": [{"formula": "Ba2Zn", "space_group": "I4/mmm", "share_of_atoms": 0.45, "formation_energy_eV_per_atom": -0.149, "structure_is_from": "the Materials Project"}, {"formula": "CaZn2", "space_group": "Imma", "share_of_atoms": 0.3, "formation_energy_eV_per_atom": -0.318, "structure_is_from": "the Materials Project"}, {"formula": "Ba2Zn3", "space_group": "Immm", "share_of_atoms": 0.25, "formation_energy_eV_per_atom": -0.215, "structure_is_from": "Alexandria"}], "energy_above_that_mixture_meV_per_atom": 52}, "notes_on_the_results": {"notes": ["No lower state came from starting with parallel or opposed spins."]}, "run_times": {"relaxation_and_ground_state": ["The learned potential PET-MAD, first guess at the structure, which DFT may not use (10 atoms): 11 s on 4 vCPUs (AMD EPYC).", "r²SCAN single point, 11 runs (10 atoms): from 11 s (100 k-points, light settings) to 38 s (98 k-points, spin-polarised, light settings) on 4 vCPUs, summing to 4.0 min.", "r²SCAN single point, 2 runs (20 atoms, 50 k-points, spin-polarised, light settings): 6 to 14 s each on 16 vCPUs (AMD EPYC).", "r²SCAN relaxation, 2 runs (10 atoms, 4 steps): 10 s (128 k-points) and 11 s (288 k-points) on 16 vCPUs (AMD EPYC).", "r²SCAN single point with band energies (10 atoms, 144 k-points, bands at 96 k-points): 12 s on 16 vCPUs (AMD EPYC).", "Together these used 31 vCPU-minutes."]}}